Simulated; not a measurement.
{"formula": "CaNi3Ge2", "space_group": "P6_3/mmc", "property": "optical response and colour of a metal", "method": {"name": "r²SCAN", "program": "dft", "known_error": "In our tests on 21 metals, its reflectance near 633 nm missed the measured one by 4 percentage points in the median, but by 19 to 28 in copper, TiN and AuAl₂, and in an earlier test by 38 in VN."}, "notes": ["The spectrum is that of independent particles, without local fields or spin–orbit coupling. The free electrons' damping isn't calculated, but taken as 0.1 eV. The transitions between bands are smeared by 0.1 eV, and their lifetimes, which would smooth peaks and dips, are left out.", "A reflectance is a flat surface's at normal incidence, and the colour is that of its mirror reflection in daylight. They and ε are means over polarisations. The film is free-standing and has that mean ε, and the sunlight is AM1.5G. The sphere is far smaller than the wavelength, and a value for a range is a mean over photon energy.", "The lowest plasmon is taken as the first energy at which ε₁ rises through zero with an ε₂ under 2, or under 5 if that zero is sharp. The strongest peak of energy loss can lie far higher. Over 8 eV ε₁ often grazes zero, so the plasmon can be many eV wide, and another zero could have counted. Its energy hasn't been tested against measurement."], "values": {"unscreened_plasma_energy_of_free_electrons_eV": 5.11, "least_unscreened_plasma_energy_over_polarisations_eV": 1.84, "polarisation_of_plasmon_and_onset": "across c", "lowest_plasmon_eV": 15.2, "interband_onset_eV": null, "reflectance_percent": {"450 nm": 40, "550 nm": 50, "633 nm": 56, "650 nm": 57}, "permittivity_at_633_nm": {"ε1": -3.2, "ε2": 12}, "interband_ε2": {"0.5 eV": 31, "0.75 eV": 16, "1 eV": 16, "1.25 eV": 14, "1.5 eV": 13, "2 eV": 11, "3 eV": 8.4, "5 eV": 7.0}, "plasmonic_quality_−ε1/ε2_at_633_nm": 0.28, "colour_CIELAB": {"L*": 76, "a*": 2, "b*": 11, "C*": 11}, "sunlight_absorbed_by_an_opaque_piece_percent": 41, "daylight_through_a_10_nm_film_percent": 40, "width_of_hyperbolic_range_eV": 0.19, "absorption_of_a_small_sphere_in_water_um2_per_um3": {"400 to 700 nm": 26, "700 to 1350 nm": 5.3}, "mean_interband_ε2_from_800_to_2500_nm": 16}, "structure": {"cell": {"a": 3.984, "c": 13.526}, "sites": [["Ca", "2b", 0, 0, 0.25], ["Ni", "2a", 0, 0, 0], ["Ni", "4f", "1/3", "2/3", 0.0756], ["Ge", "4f", "1/3", "2/3", 0.6004]], "relaxed_in": "r²SCAN", "starting_structure": "a calculated one from the Open Quantum Materials Database"}, "ground_state": {"method": "r²SCAN", "program": "dft", "energy_above_hull_meV_per_atom": 0, "magnetic_order": "none"}, "notes_on_the_results": {"notes": ["The free electrons' plasma energy is 5.11 eV (6.1 across c and 1.8 along c). The plasmon is given for light polarised across c, where the crystal conducts best. That polarisation's ε₁ first rises through zero at 3.16 eV, but with an ε₂ of 7.6 that is too damped to count as a plasmon. The lowest zero that is sharp, or has little loss, is the plasmon at 15.20 eV.", "Up to 8 eV, the mean ε₂ of the transitions between bands has a local peak of 7.5 at 5.6 eV. For light polarised across c, the ε₂ of the transitions between bands is already over 1 at 0.3 eV, the lowest energy that is looked at, so no onset is given. A clear window, in which it stays under 1 just above the plasmon, is looked for only where the plasmon lies under 5 eV.", "At 633 nm, by axis, ε is −6.9 + 9.5i across c and 4.2 + 16i along c. Depending on the polarisation, it reflects 61% across c and 46% along c, a contrast of 15 points.", "The absorption of a small sphere of it in water has no strong, clear peak between 0.5 and 5 eV, but rises to 52 μm² per μm³ by 5 eV. The sphere's plasmon needs ε₁ near −3.5 and a small ε₂.", "From 1.26 eV to 1.45 eV the crystal is hyperbolic: ε₁ is negative for one polarisation and positive for another, and in both larger in size than ε₂. The loss matters least at 1.36 eV, where ε is −19 + 14i across c and 14 + 13i along c. Its lower end is set by the positive ε₁, and just beyond it ε is 12 + 12i along c. Its upper end is set by the positive ε₁, and just beyond it ε is 15 + 15i along c."]}, "run_times": {"this_property": ["r²SCAN single point with independent-particle optics (12 atoms, 484 k-points, 192 bands, k·p interpolation between the k-points): 2.6 min on 4 vCPUs (AMD EPYC)."]}}